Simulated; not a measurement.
{"formula": "Ir2NbGa", "space_group": "P4/mmm", "property": "optical response and colour of a metal", "method": {"name": "r²SCAN", "program": "dft", "known_error": "In our tests on 21 metals, its reflectance near 633 nm missed the measured one by 4 percentage points in the median, but by 19 to 28 in copper, TiN and AuAl₂, and in an earlier test by 38 in VN."}, "notes": ["The spectrum is that of independent particles, without local fields or spin–orbit coupling. The free electrons' damping isn't calculated, but taken as 0.1 eV. The transitions between bands are smeared by 0.1 eV, and their lifetimes, which would smooth peaks and dips, are left out.", "A reflectance is a flat surface's at normal incidence, and the colour is that of its mirror reflection in daylight. They and ε are means over polarisations. The film is free-standing and has that mean ε, and the sunlight is AM1.5G. The sphere is far smaller than the wavelength, and a value for a range is a mean over photon energy.", "The lowest plasmon is taken as the first energy at which ε₁ rises through zero with an ε₂ under 2, or under 5 if that zero is sharp. The strongest peak of energy loss can lie far higher. Over 8 eV ε₁ often grazes zero, so the plasmon can be many eV wide, and another zero could have counted. Its energy hasn't been tested against measurement."], "values": {"unscreened_plasma_energy_of_free_electrons_eV": 6.73, "least_unscreened_plasma_energy_over_polarisations_eV": 6.57, "polarisation_of_plasmon_and_onset": "none, as they are those of the mean ε", "lowest_plasmon_eV": 23.34, "interband_onset_eV": null, "reflectance_percent": {"450 nm": 57, "550 nm": 53, "633 nm": 49, "650 nm": 49}, "permittivity_at_633_nm": {"ε1": 11, "ε2": 20}, "interband_ε2": {"0.5 eV": 16, "0.75 eV": 13, "1 eV": 7.9, "1.25 eV": 6.8, "1.5 eV": 9.7, "2 eV": 19, "3 eV": 19, "5 eV": 12}, "colour_CIELAB": {"L*": 78, "a*": -2, "b*": -4, "C*": 5}, "sunlight_absorbed_by_an_opaque_piece_percent": 42, "daylight_through_a_10_nm_film_percent": 18, "width_of_hyperbolic_range_eV": 0.0, "absorption_of_a_small_sphere_in_water_um2_per_um3": {"400 to 700 nm": 9.5, "700 to 1350 nm": 7.4}, "mean_interband_ε2_from_800_to_2500_nm": 10}, "structure": {"cell": {"a": 2.896, "c": 7.062}, "sites": [["Ir", "2g", 0, 0, 0.2706], ["Nb", "1c", 0.5, 0.5, 0], ["Ga", "1d", 0.5, 0.5, 0.5]], "relaxed_in": "r²SCAN", "starting_structure": "a calculated one from the Alexandria database"}, "ground_state": {"method": "r²SCAN", "program": "dft", "energy_above_hull_meV_per_atom": 23, "magnetic_order": "none"}, "notes_on_the_results": {"notes": ["The free electrons' plasma energy is 6.73 eV (6.8 across c and 6.6 along c). The mean ε₁ first rises through zero at 1.34 eV, but with an ε₂ of 8.9 that is too damped to count as a plasmon. The lowest zero that is sharp, or has little loss, is the plasmon at 23.34 eV.", "Up to 8 eV, the mean ε₂ of the transitions between bands has a local peak of 28 at 2.5 eV. It is already over 1 at 0.3 eV, the lowest energy that is looked at, so no onset is given. A clear window, in which it stays under 1 just above the plasmon, is looked for only where the plasmon lies under 5 eV.", "At 633 nm, depending on the polarisation, it reflects 46% across c and 55% along c, a contrast of 9 points.", "Between 0.5 and 5 eV, a small sphere of it in water absorbs with its most prominent peak at 1.30 eV, where its cross-section for each volume is 17 μm² per μm³ and ε is −3.1 + 7.2i for the polarisation that absorbs most. By 5 eV that cross-section has risen further, to 46. The sphere's plasmon needs ε₁ near −3.5 and a small ε₂.", "From 2.52 eV to 3.26 eV, ε₁ is negative for one polarisation and positive for another, and that is the widest of several such stretches. But to count as hyperbolic it has to be larger in size than ε₂ in both, and no such range is 0.05 eV wide. Within that stretch it comes nearest at 3.04 eV, where ε is 2.5 + 20i across c and −5.2 + 15i along c."]}, "run_times": {"this_property": ["r²SCAN single point with independent-particle optics (4 atoms, 968 k-points, 484-point k-mesh for the optics, 65 bands, k·p interpolation between the k-points): 67 s on 4 vCPUs (Intel Xeon)."]}}